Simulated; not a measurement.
{"formula": "SrVO2(SeO3)F", "space_group": "Pbca", "property": "point defect", "of": {"defect": "Yb on Sr's site"}, "method": {"name": "r²SCAN supercell at one k-point, searched from several starting structures in PBEsol, corrected for its size, and set against HSE06's band edges", "program": "VASP 6.6.1, with our DFT code for the band edges and the permittivity, and pydefect 0.10.1 for the correction", "known_error": "Levels of a 4f shell weren't checked against measurement, but in r²SCAN Eu's lay 1.1 and 2.9 eV nearer the valence band, in two crystals, than an empirical model of spectra puts them; formation energies were 0.5 eV off for Schottky and Frenkel pairs, nearly all in halides, and a like calculation of neutral oxygen vacancies was 0.8 eV off."}, "notes": ["Charges from +2 to −2 were calculated, in a supercell of 144 atoms whose images lie 12.7 Å apart. There, at one mean-value k-point, away from Γ, VASP relaxed 17 defect structures with PBEsol, and then, with r²SCAN, the best at each charge that the defect held. A relaxation stops, often at its first step in the second functional, once it is predicted to gain under 4 meV more in the first or 8 meV in the second, and that gain is counted. One that runs out of steps may have up to 50 meV left. The size correction (after Kumagai and Oba) uses a static permittivity of 7.0 to 12.9 by axis.", "An electron that might trap itself beside it wasn't sought. Only the nearest neighbours are listed, so longer bonds may be left out.", "The remaining notes are on the crystal's structure and ground state.", "In our tests on thirteen oxides of pentavalent V, the gap in r²SCAN was from 13% narrower than the measured one to 30% wider, and more often wider."], "caution": "Some of these results are doubtful; see the notes after them.", "values": {"stable_charges": null, "transition_levels": null, "formation_energy_with_fermi_level_at_valence_band_top_eV": null, "formation_energy_with_fermi_level_in_mid_gap_eV": null}, "structure": {"cell": {"a": 8.033, "b": 12.888, "c": 9.806}, "sites": [["Sr", "8c", 0.136, 0.1792, 0.2341], ["V", "8c", 0.0862, 0.5962, 0.9511], ["Se", "8c", 0.1707, 0.5915, 0.5542], ["O", "8c", 0.0484, 0.0158, 0.373], ["O", "8c", 0.1284, 0.6122, 0.391], ["O", "8c", 0.1363, 0.1545, 0.5692], ["O", "8c", 0.1859, 0.6684, 0.8428], ["O", "8c", 0.2288, 0.0387, 0.0575], ["F", "8c", 0.0982, 0.7011, 0.1061]], "relaxed_in": "r²SCAN", "starting_structure": "a measured one from the Crystallography Open Database"}, "ground_state": {"method": "r²SCAN", "program": "our DFT code", "energy_above_hull_meV_per_atom": 0, "magnetic_order": "none"}, "notes_on_the_results": {"notes": ["The band edges are HSE06's, by our DFT code, 4.5 eV apart. Aligned by the mean electrostatic potential, HSE06's valence-band top lies 0.66 eV below r²SCAN's, and its conduction-band bottom 0.56 eV above r²SCAN's, whose gap is 3.27 eV with the supercell's settings. Unless it is said below, a deep level stays put while those edges move, so its depth changes by that edge's shift.", "The defect's levels aren't settled, since at a charge of +2, +1, 0, −1 and −2 a run didn't finish or didn't settle.", "The study goes on without counting those runs of the defect, so none of the numbers below is settled. That leaves no calculated state at a charge of +2, 0, −1 and −2, though one there may be stable. It may lie far lower, so any formation energy below may be far too high, and any charge beyond those that were calculated is a guess. As the Fermi level rises through the gap, the defect's charge goes from +1 to 0. (+1/0) isn't settled: at a charge of 0, a state that holds its electron may be missing. It isn't known whether the defect can turn negative.", "At a charge of +1, with one unpaired electron and 92% of the atoms' spin on one Yb, it has 2 F at 2.26 Å and 6 O at 2.30 to 2.63 Å, where Sr had 2 F at 2.46 to 2.49 Å and 6 O at 2.59 to 2.68 Å.", "Formation energy, not settled: 0.22 eV with the Fermi level in mid-gap (−2.03 eV at the valence-band top and 2.21 eV or less at the conduction-band bottom), under the conditions of growth that favour the defect most, with chemical potentials, counted from the elements at 0 K, of −7.80 eV for Yb and −7.07 eV for Sr, in equilibrium with elemental Se, solid V₂O₅ from our own calculations, solid SrYbF₅ (structure by analogy), solid YbVO₄ from the Materials Project and solid Yb(SeO₃)F from the Materials Project. Where the energy is below zero, the defect would form until it had moved the Fermi level.", "At a charge of +2, +1, −1 and −2 at least one starting structure didn't settle, or rearranged the whole cell, and is left out. Where Yb has a partly filled d or f shell, its levels are less sure, since r²SCAN misplaces such a shell. Spin–orbit coupling is left out, though it is strong in the f shell of Yb."]}, "run_times": {"this_property": ["Our DFT code, r²SCAN single point (72 atoms, 12 k-points): 19 s on 16 vCPUs (AMD EPYC).", "Our DFT code, HSE06 single point with band energies (72 atoms, 4 k-points, bands at 1 k-point): 4.0 min on 32 vCPUs (AMD EPYC).", "Our DFT code, r²SCAN single point with band energies (72 atoms, 24 k-points, bands at 4 k-points): 27 s on 16 vCPUs (AMD EPYC).", "Our DFT code, r²SCAN DFPT Γ-point phonons, permittivity and Born charges with their ground state (72 atoms, 12 k-points, further k-points of its own for the field's response): 7.2 min on 16 vCPUs (AMD EPYC).", "pydefect, finite-size charge corrections, 8 runs: 2 to 4 s each on 4 vCPUs (AMD EPYC), summing to 22 s.", "Its runs, timed or not, include those on the perfect crystal, and any on an element, but not those behind its hull of competing phases."]}}